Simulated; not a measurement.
{"formula": "Ge", "space_group": "Fd-3m", "property": "a dopant's or impurity's charge states, levels and formation energy", "of": {"defect": "interstitial K"}, "series": ["Guests between the atoms in Ge (Fd-3m)", "K between the atoms in different crystals"], "results": {"r²SCAN": {"method": {"name": "r²SCAN supercell at one k-point, searched from several starting structures in PBEsol, corrected for its size, and set against HSE06's band edges, with the energies of the states that are stable or nearly so from a larger supercell of 128 atoms at four k-points", "program": "VASP 6.6.1 for the supercells and the alignment of the band edges, and our DFT code for the host's permittivities, gap in HSE06 and competing phases, with our own scripts for the search, the relaxations and the size correction", "known_error": "As it's run here, against 10 measured levels of interstitials (all in Si or Ge), this method was 0.08 eV off on average, or 7% of the gap (18% at worst), where guessing mid-gap is 27% off. Any that it didn't find in the gap (2) count as at its edge. That passed our mark. For impurities of all sorts it missed our pass mark in Ge, since it lacked over a fifth of the levels and it often mistook the change from one guest to another: 29 levels were 24% of the gap off on average, and mostly too high. The tests of the method as it's run here weren't blind: the calculation, and our rules for which values count, were refined after results on those cases had been seen, though nothing was fitted to them. Formation energies were checked only for 8 interstitial 3d metals in Si, and were 0.43 eV (16%) from measured ones on average, and mostly too low.", "formation_energies": "They are VASP's, all shifted by under 0.01 eV, which is our DFT code's difference from it on single points at a charge of +1, each with its own elements. That is because VASP's PAW files here are lighter."}, "values": {"host_band_gap_in_HSE06_eV": 0.76, "stable_charges": [1, 0], "transition_levels": [{"charges": "+1/0", "rests_on": "a hydrogen-like model with r²SCAN's band mass", "above_valence_band_eV": 0.76, "below_conduction_band_eV": 0.0, "kind": "shallow donor"}], "formation_energy_with_fermi_level_at_valence_band_top_eV": {"+1": 3.25, "0": 4.01}, "formation_energy_with_fermi_level_in_mid_gap_eV": 3.63, "growth_for_these_energies": {"favours_the_defect": "most", "chemical_potentials_from_elements_at_0_K_eV": {"K": -0.58}, "in_equilibrium_with": ["solid KGe from the Materials Project"]}}, "bader_charges": {"method": "Bader's partition of r²SCAN's density in our DFT code, on VASP's structures and spins, in units of e. They are usually much smaller than formal charges.", "by_the_cell's_charge": {"+1": {"guest": 0.57, "nearest_neighbours": [{"element": "Ge", "count": 10, "mean_charge": -0.05, "in_the_perfect_crystal": 0.0}]}}}, "second_code": {"method": "Our DFT code repeated the stable states in r²SCAN as single points on VASP's structures and spins, with its own PAW files and its own energies of the elements. It then searched each for a lower electronic state, with the spin free and the atoms held. The structures, the band edges, any change in a larger supercell and any hydrogen-like estimate are taken from the first calculation, so those aren't checked.", "formation_energy_from_the_elements_in_mid_gap": {"VASP_eV": 3.05, "dft_eV": 3.05, "difference_as_percent": 0.1}, "search_by_charge": {"+1": "It found no state more than 0.05 eV lower."}}}, "HSE06": {"method": {"name": "HSE06 supercell at one k-point, with the atoms relaxed from where r²SCAN left them after a search in PBEsol, and corrected for its size, with r²SCAN's changes of energy in a larger supercell of 128 atoms at four k-points", "program": "Our DFT code, after the semilocal runs in VASP 6.6.1, with our own scripts for the search, the relaxations and the size correction", "known_error": "As it's run here, against 9 measured levels of interstitials (all in Si or Ge), this method was 0.13 eV off on average, or 12% of the gap (28% at worst), where guessing mid-gap is 26% off. Any that it didn't find in the gap (2) count as at its edge. That missed our pass mark, since it lacked over a fifth of the levels. It gave no value for 1 more. For impurities of all sorts it missed our pass mark in Ge, since it lacked over a fifth of the levels and it often mistook the change from one guest to another: 30 levels were 24% of the gap off on average, and mostly too high. The tests of the method as it's run here weren't blind: the calculation, and our rules for which values count, were refined after results on those cases had been seen, though nothing was fitted to them."}, "values": {"host_band_gap_eV": 0.76, "stable_charges": [1, 0], "transition_levels": [{"charges": "+1/0", "rests_on": "a hydrogen-like model with r²SCAN's band mass", "above_valence_band_eV": 0.76, "below_conduction_band_eV": 0.0, "kind": "shallow donor"}]}}, "DD-RSH-CAM": {"method": {"name": "DD-RSH-CAM supercell at one k-point, with the atoms relaxed from where r²SCAN left them after a search in PBEsol, and corrected for its size, with r²SCAN's changes of energy in a larger supercell of 128 atoms at four k-points", "program": "Our DFT code, after the semilocal runs in VASP 6.6.1, with our own scripts for the search, the relaxations and the size correction", "known_error": "As it's run here, against 9 measured levels of interstitials (all in Si or Ge), this method was 0.23 eV off on average, or 20% of the gap (54% at worst), and mostly too high, where guessing mid-gap is 26% off. Any that it didn't find in the gap (2) count as at its edge. That missed our pass mark, since it lacked over a fifth of the levels. It gave no value for 1 more. For impurities of all sorts it missed our pass mark in Ge, since it lacked over a fifth of the levels and it often mistook the change from one guest to another: 30 levels were 23% of the gap off on average, and mostly too high. The tests of the method as it's run here weren't blind: the calculation, and our rules for which values count, were refined after results on those cases had been seen, though nothing was fitted to them."}, "values": {"host_band_gap_eV": 0.71, "stable_charges": [1, 0], "transition_levels": [{"charges": "+1/0", "rests_on": "a hydrogen-like model with r²SCAN's band mass", "above_valence_band_eV": 0.71, "below_conduction_band_eV": 0.0, "kind": "shallow donor"}]}}}, "agreement": "The functionals r²SCAN, HSE06 and DD-RSH-CAM agree that this defect can turn positive (a donor level), and that it is stable at a charge of +1 and 0. A level counts here however deep it is, and needn't dope the crystal. The one level that can be compared is (+1/0): r²SCAN, HSE06 and DD-RSH-CAM make it shallow by the same hydrogen-like model, and differ by under 1% of the gap. These results aren't independent: the hybrids start from r²SCAN's structures and spins, or from each other's, and try no other charge, and r²SCAN takes HSE06's band edges.", "formation_energy_from_the_elements_in_mid_gap": {"about": "The guest comes from its element at 0 K, and any atom that it replaces returns to its own, so no compound limits their chemical potentials. The Fermi level is in the middle of HSE06's gap, and each method has its own lowest charge there. The elements have r²SCAN's structures and magnetic orders in each method, but for weak moments and moves worth under 0.05 eV, and any change that r²SCAN found in a larger supercell is added in each. Unless it's noted otherwise, the r²SCAN and rev-vdW-DF2 values are VASP's, shifted by our DFT code's difference from it on single points in r²SCAN. The HSE06 value comes from the same code and supercells as its levels, with no dispersion forces. The rev-vdW-DF2 value comes from single points in VASP on r²SCAN's structures and spins, at each charge within 0.5 eV of the lowest in r²SCAN. HSE06's and rev-vdW-DF2's formation energies haven't been checked against measurements.", "r²SCAN": {"program": "VASP, shifted towards our DFT code", "charge": 1, "energy_eV": 3.05}, "HSE06": {"program": "our DFT code", "charge": 1, "energy_eV": 3.24, "by_charge_with_fermi_level_at_valence_band_top_eV": {"+1": 2.87}}, "rev-vdW-DF2": {"program": "VASP, shifted towards our DFT code", "charge": 1, "energy_eV": 2.88}, "agreement": {"on_the_sign": "they agree", "spread_eV": 0.36, "spread_as_percent_of_the_mean_size": 12}}, "explaining_quantities": {"about": "These are for the first supercell, and the charges that came out stable, except those whose energy is only an estimate. Each functional relaxes from the last one's structure, and stops once it's predicted to gain under 8 meV more (16 in r²SCAN, after its first step), so distances may be a few hundredths of an Å off its own minimum, or still the last one's. One k-point can split bonds that should be equal, by as much as 6% for a soft centre in a narrow gap, and so a splitting of that size doesn't show a real distortion. A guest's move off its site may be false too. Orbitals are Kohn–Sham ones at the supercell's one k-point, which misses the band edges, and count from that functional's own valence-band top with no correction for the cell's charge, so they aren't transition levels. The nearest atoms needn't all be bonded.", "host_band_edges_on_r²SCAN's_structure_with_the_mean_potentials_aligned": {"r²SCAN": {"valence_band_top_eV": 0.0, "conduction_band_bottom_eV": 0.39}, "HSE06": {"valence_band_top_eV": -0.14, "conduction_band_bottom_eV": 0.62}}, "host_static_permittivity_in_r²SCAN_principal_values": [17.6, 17.6, 17.6], "r²SCAN": {"moments_and_shares": "within VASP's atomic spheres", "by_charge": {"+1": {"nearest_atoms_Å": {"Ge": [2.66, 2.66, 2.66, 2.67, 2.92, 2.93, 2.93, 2.93, 2.93, 2.94]}, "largest_move_of_a_host_atom_Å": 0.22, "the_cell's_moment_μB": 0, "highest_filled_orbital": {"eV": -0.25, "percent_on_the_guest": 1}, "lowest_empty_orbital": {"eV": 1.0, "percent_on_the_guest": 1}}}}, "HSE06": {"moments_and_shares": "Hirshfeld's and Voronoi's, in our DFT code", "by_charge": {"+1": {"nearest_atoms_Å": {"Ge": [2.66, 2.66, 2.67, 2.67, 2.92, 2.92, 2.93, 2.93, 2.93, 2.94]}, "largest_move_of_a_host_atom_Å": 0.22, "the_cell's_moment_μB": 0, "highest_filled_orbital": {"eV": -0.34, "percent_on_the_guest": 1}, "lowest_empty_orbital": {"eV": 1.38, "percent_on_the_guest": 1}}}}, "DD-RSH-CAM": {"moments_and_shares": "Hirshfeld's and Voronoi's, in our DFT code", "by_charge": {"+1": {"nearest_atoms_Å": {"Ge": [2.66, 2.66, 2.67, 2.67, 2.92, 2.92, 2.92, 2.92, 2.92, 2.93]}, "largest_move_of_a_host_atom_Å": 0.22, "the_cell's_moment_μB": 0, "highest_filled_orbital": {"eV": -0.3, "percent_on_the_guest": 1}, "lowest_empty_orbital": {"eV": 1.26, "percent_on_the_guest": 2}}}}}, "structure": {"host": {"relaxed_in": "r²SCAN", "relaxed_by": "our DFT code", "origin_choice": 2, "cell": {"a": 5.676}, "sites": [["Ge", "8a", 0.125, 0.125, 0.125]], "starting_structure": "a measured one from the Crystallography Open Database"}, "defect_in_r²SCAN": {"supercell_vectors_Å": [[8.515, -8.515, 0.0], [8.515, 0.0, 8.515], [0.0, -8.515, 8.515]], "the_16_nearest_atoms_from_the_guest_by_charge_Å": {"+1": [["Ge", 1.53, -1.53, 1.54], ["Ge", -1.53, 1.53, 1.54], ["Ge", -1.54, -1.54, -1.54], ["Ge", 1.55, 1.55, -1.53], ["Ge", 0.01, 2.92, 0.01], ["Ge", 2.93, 0.02, 0.01], ["Ge", 0.01, 0.01, -2.93], ["Ge", 0.0, -2.93, 0.0], ["Ge", -2.93, -0.01, 0.0], ["Ge", 0.0, 0.0, 2.94], ["Ge", 1.43, -1.42, -4.27], ["Ge", 4.28, -1.42, -1.41], ["Ge", -1.42, 1.44, -4.27], ["Ge", -1.42, 4.28, -1.41], ["Ge", -1.43, -4.27, 1.44], ["Ge", 1.43, -4.28, -1.42]]}}}, "notes": {"on all the methods": ["Charges from +1 to −1 were calculated, in a supercell of 54 atoms whose images lie 12.0 Å apart. There, at one mean-value k-point, away from Γ, VASP relaxed nine defect structures with PBEsol, and then, with r²SCAN, the best at each charge that the defect held. A relaxation stops, often at its first step in the second functional, once it is predicted to gain under 4 meV more in the first or 8 meV in the second (16 after its first step), and that gain is counted. One that runs out of steps may have up to 50 meV left. The size correction (after Kumagai and Oba) uses a static permittivity of 17.6. Across a direct gap of only 0.35 eV that permittivity may be too large, and so the correction too small. Of the structures in PBEsol, 4 began from random places, at a charge of +1. Where PBEsol left other forms near the best there, the lowest few were relaxed in r²SCAN too. That stage found no clearly lower state that is counted.", "Only its likeliest places and some random ones were calculated, so a lower one may have been missed.", "A guest that takes a host atom's site, and leaves that atom between the others, can count as this defect too, but the search often misses such forms. The values aren't compared with those of the two as separate defects, which may cost less.", "With so narrow a gap in r²SCAN the bands are far from parabolic, so the band mass is rough, and so is a shallow level's depth.", "Only the nearest neighbours are listed, so longer bonds may be left out.", "Every value leaves out spin–orbit coupling, which in r²SCAN narrows the host's gap by 0.09 eV (26%).", "The host was relaxed with its symmetry kept. On a coarser k-mesh that both codes took, VASP's gap with the supercell's PAW files differs from our DFT code's in HSE06 by −0.033 eV (−4.3%), and in DD-RSH-CAM by −0.028 eV (−4.0%).", "DD-RSH-CAM's share of exact exchange comes from the electronic permittivity in r²SCAN, and wasn't made self-consistent. Fitted to the screening in the random-phase approximation on r²SCAN's bands, its inverse range is 1.20 Å⁻¹.", "On r²SCAN's lattice Ge's conduction-band bottom lies at Γ in r²SCAN, and in HSE06 the valleys at Γ and L are level to within 0.01 eV. A shallow donor's estimate takes the mass at Γ, which is much lighter, so it is too shallow.", "The search can still miss a lower structure. In 91 settled defects of a random sample, twelve further random starting structures at each charge that they held lowered the least energy at some Fermi level by over 0.1 eV in 11, in r²SCAN's first supercell. The median of those falls was 0.4 eV (17% of the gap), and the largest 1.9 eV. Counting unstable charges too, 27 of 424 states fell by over 0.1 eV. This record's values include no such further random structures.", "To scale any error here, 0.1 eV is 13% of this crystal's gap in HSE06. The tests and other runs of ours that the methods' notes cite mostly used earlier builds of the programs."], "on r²SCAN": ["Aligned by the mean electrostatic potential, HSE06's valence-band top lies 0.14 eV below r²SCAN's, and its conduction-band bottom 0.23 eV above r²SCAN's, whose gap is 0.39 eV with the supercell's settings. Unless it is said below, a deep level stays put while those edges move, so its depth changes by that edge's shift.", "With r²SCAN, VASP also relaxed the states that are stable or nearly so in a larger supercell, of 128 atoms whose images lie 16.1 Å apart, and corrected them likewise. That changed their energies by −0.10 eV at +1. In that cell they and the perfect crystal were last relaxed with four k-points in place of one, which by itself changed their energies by up to 0.01 eV. The results include those changes, while the structures are the first cell's. Any other charge takes the change of the nearest one that was repeated. Counting from the valence-band top, the first cell alone gave (+1/0) shallow, under 0.01 eV from the conduction-band bottom by a hydrogen-like model.", "The level (+1/0) is shallow: no deeper state of its electron was found by a search that began in PBEsol, and a hydrogen-like model with a calculated band mass of 0.047 free-electron masses binds it by under 0.01 eV.", "At a charge of +1, it has 10 Ge at 2.66 to 2.94 Å.", "From its element at 0 K, whatever else that would form, it costs 0.58 eV less.", "The chemical potentials rest on energies at 0 K in r²SCAN, by our DFT code, of the elements, the host and any competing phases, each relaxed within its symmetry and searched for lower magnetic states in small cells. Those phases were picked from lists of known and predicted crystals by earlier calculations and learned potentials' estimates, so one may have been missed. Unmeasured cells that seem to be only the host with a little of the guest weren't counted."], "on HSE06": ["Our DFT code then relaxed the perfect cell and two of the defect's structures in HSE06, on the same lattice. The perfect cell's atoms hardly moved. The valence-band top is the perfect cell's highest level, moved by HSE06's step from its k-point to the true top, and the gap of 0.8 eV is HSE06's by our DFT code.", "At each structure's end our DFT code searched for a lower electronic state, with the net spin free. The atoms were held in that search, so it can miss a state that is lower only once they have moved. For the states that count it found none more than 0.03 eV lower.", "With r²SCAN, VASP also relaxed the states that are stable or nearly so in a larger supercell, of 128 atoms whose images lie 16.1 Å apart, and corrected them likewise. That changed their energies by −0.10 eV at +1. In that cell they and the perfect crystal were last relaxed with four k-points in place of one, which by itself changed their energies by up to 0.01 eV. HSE06 wasn't run in that cell, and its energies at those charges are given the same changes. Any other charge takes the change of the nearest one that was repeated.", "As the Fermi level rises through the gap, the defect's charge goes from +1 to 0. (+1/0) is shallow: no deeper state of its electron was found, and a hydrogen-like model with a calculated band mass of 0.047 free-electron masses binds it by under 0.01 eV. No negative state was found to be stable in the gap.", "Counting from the valence-band top, the study from r²SCAN's energies, in the same gap, has (+1/0) shallow, under 0.01 eV from the conduction-band bottom by a hydrogen-like model.", "At a charge of +1, it has 10 Ge at 2.66 to 2.94 Å.", "In HSE06 some of the charge is in a band at a charge of 0, so that state is left out.", "The defect's own relaxation in HSE06 gained 0.00 eV at +1.", "These further numbers aren't settled. A state at a charge of 0 isn't counted, since some of the charge is in a band. If it is counted, then by HSE06's own states, at +1 and 0, (+1/0) lies 0.42 eV inside the conduction band. The energy of so spread an electron depends on the cell. At its one k-point, the perfect crystal's lowest empty level lies 0.69 eV above the conduction-band bottom, and the electron gains up to 0.11 eV by exchange with itself.", "A shallow level's depth isn't the hybrid's own, since the model takes the mass and permittivity that the study in r²SCAN used."], "on DD-RSH-CAM": ["Our DFT code then relaxed the perfect cell and two of the defect's structures in DD-RSH-CAM, on the same lattice. The perfect cell's atoms hardly moved. The valence-band top is the perfect cell's highest level, moved by DD-RSH-CAM's step from its k-point to the true top, and the gap of 0.7 eV is DD-RSH-CAM's by our DFT code. DD-RSH-CAM's share of exact exchange falls from 100% at short range to 6% at long range, which is the inverse of the crystal's electronic permittivity, and is half way between at 0.4 Å.", "At each structure's end our DFT code searched for a lower electronic state, with the net spin free. The atoms were held in that search, so it can miss a state that is lower only once they have moved. For the states that count it found none more than 0.03 eV lower.", "With r²SCAN, VASP also relaxed the states that are stable or nearly so in a larger supercell, of 128 atoms whose images lie 16.1 Å apart, and corrected them likewise. That changed their energies by −0.10 eV at +1. In that cell they and the perfect crystal were last relaxed with four k-points in place of one, which by itself changed their energies by up to 0.01 eV. DD-RSH-CAM wasn't run in that cell, and its energies at those charges are given the same changes. Any other charge takes the change of the nearest one that was repeated.", "As the Fermi level rises through the gap, the defect's charge goes from +1 to 0. (+1/0) is shallow: no deeper state of its electron was found, and a hydrogen-like model with a calculated band mass of 0.047 free-electron masses binds it by under 0.01 eV. No negative state was found to be stable in the gap.", "Counting from the valence-band top, the study from r²SCAN's energies, in HSE06's gap of 0.8 eV, has (+1/0) shallow, under 0.01 eV from the conduction-band bottom by a hydrogen-like model.", "At a charge of +1, it has 10 Ge at 2.66 to 2.93 Å.", "In DD-RSH-CAM some of the charge is in a band at a charge of 0, so that state is left out.", "The defect's own relaxation in DD-RSH-CAM gained 0.01 eV at +1.", "These further numbers aren't settled. A state at a charge of 0 isn't counted, since some of the charge is in a band. If it is counted, then by DD-RSH-CAM's own states, at +1 and 0, (+1/0) lies 0.33 eV inside the conduction band. The energy of so spread an electron depends on the cell. At its one k-point, the perfect crystal's lowest empty level lies 0.61 eV above the conduction-band bottom, and the electron gains up to 0.10 eV by exchange with itself.", "A shallow level's depth isn't the hybrid's own, since the model takes the mass and permittivity that the study in r²SCAN used."]}, "run_times": ["HSE06 single point, with a search for lower states, in our DFT code (54 atoms): 136 s on 8 vCPUs (AMD EPYC).", "HSE06 relaxation, with a search for lower states, in our DFT code, 3 runs (54 to 55 atoms): 59 to 551 s each on 8 vCPUs (AMD EPYC, Intel Xeon).", "HSE06 band edges of the host in our DFT code (2 atoms): 6 s on 16 vCPUs (AMD EPYC).", "DD-RSH-CAM single point, with a search for lower states, in our DFT code (54 atoms): 165 s on 8 vCPUs (AMD EPYC).", "DD-RSH-CAM relaxation, with a search for lower states, in our DFT code, 3 runs (54 to 55 atoms): 87 to 726 s each on 8 vCPUs (AMD EPYC).", "DD-RSH-CAM band edges of the host in our DFT code (2 atoms): 5 s on 16 vCPUs (AMD EPYC).", "HSE06 single point of a reference in our DFT code (1 atoms): 9 s on 8 vCPUs (AMD EPYC).", "r²SCAN single point, with a search for lower states, in our DFT code, 2 runs (54 to 55 atoms): 27 to 59 s each on 8 vCPUs (AMD EPYC).", "r²SCAN single point of a reference in our DFT code (1 atoms): 6 s on 8 vCPUs (AMD EPYC)."]}